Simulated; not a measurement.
{"formula": "Fe2RuGa", "space_group": "F-43m", "property": "optical response and colour of a metal", "method": {"name": "r²SCAN", "program": "our DFT code", "known_error": "In our tests on 21 metals, its reflectance near 633 nm missed the measured one by 4 percentage points in the median, but by 19 to 28 in copper, TiN and AuAl₂, and in an earlier test by 38 in VN."}, "notes": ["The spectrum is that of independent particles, without local fields or spin–orbit coupling. The free electrons' damping isn't calculated, but taken as 0.1 eV. The transitions between bands are smeared by 0.1 eV, and their lifetimes, which would smooth peaks and dips, are left out.", "A reflectance is a flat surface's at normal incidence, and the colour is that of its mirror reflection in daylight. They and ε are means over polarisations. The film is free-standing and has that mean ε, and the sunlight is AM1.5G. The sphere is far smaller than the wavelength, and a value for a range is a mean over photon energy. The dip is the lowest clear local minimum from 390 to 750 nm, and its place is only rough.", "These are the figures of the magnetic order that is given, and can change much with that order. The plasma energy and colour can be far off if the moments are false.", "The lowest plasmon is taken as the first energy at which ε₁ rises through zero with an ε₂ under 2, or under 5 if that zero is sharp. The strongest peak of energy loss can lie far higher. Over 8 eV ε₁ often grazes zero, so the plasmon can be many eV wide, and another zero could have counted. Its energy hasn't been tested against measurement.", "The remaining notes are on the crystal's structure and ground state.", "r²SCAN puts the magnetic metals Cr, Fe and Co too low in energy beside many of their compounds, so one that has been made can seem unstable, most of all where that element is among its competing phases.", "r²SCAN can give a metal moments that are too large, or that the real one lacks, and can choose the wrong order."], "values": {"unscreened_plasma_energy_of_free_electrons_eV": 4.65, "lowest_plasmon_eV": 9.38, "interband_onset_eV": null, "reflectance_percent": {"450 nm": 53, "550 nm": 61, "633 nm": 59, "650 nm": 58}, "permittivity_at_633_nm": {"ε1": 7.2, "ε2": 34}, "dip_in_reflectance": {"wavelength_nm": 480, "reflectance_percent": 50}, "interband_ε2": {"0.5 eV": 36, "0.75 eV": 25, "1 eV": 22, "1.25 eV": 22, "1.5 eV": 16, "2 eV": 34, "3 eV": 20, "5 eV": 7.8}, "colour_CIELAB": {"L*": 82, "a*": -1, "b*": 7, "C*": 7}, "sunlight_absorbed_by_an_opaque_piece_percent": 43, "daylight_through_a_10_nm_film_percent": 16, "absorption_of_a_small_sphere_in_water_um2_per_um3": {"400 to 700 nm": 11, "700 to 1350 nm": 4.8}, "mean_interband_ε2_from_800_to_2500_nm": 23}, "structure": {"cell": {"a": 5.893}, "sites": [["Fe", "4a", 0, 0, 0], ["Fe", "4c", 0.25, 0.25, 0.25], ["Ru", "4b", 0.5, 0.5, 0.5], ["Ga", "4d", 0.75, 0.75, 0.75]], "relaxed_in": "r²SCAN", "starting_structure": "a calculated one from the Open Quantum Materials Database"}, "ground_state": {"method": "r²SCAN", "program": "our DFT code", "energy_above_hull_meV_per_atom": 43, "magnetic_order": "ferromagnetic"}, "repeats": [{"of": "a metal's optical spectrum", "report": ["Where the record gives no value, any figure that this repeat has for it isn't a value either.", "Optical spectrum by independent particles, in VASP with r²SCAN, on the structure that r²SCAN relaxed in our DFT code, without local fields or spin–orbit coupling. It takes from our DFT code what the highest bands add to ε₁. The free electrons' damping isn't calculated, but taken as 0.1 eV. VASP smears the transitions by 0.16 eV, against 0.1 in our DFT code, so more of the lowest ones' absorption can show at 0.5 eV.", "The free electrons' plasma energy is 4.66 eV. The mean ε₁ first rises through zero at 1.04 eV, but with an ε₂ of 24 that is too damped to count as a plasmon. The lowest zero that is sharp, or has little loss, is the plasmon at 19.55 eV.", "The transitions between bands give a mean ε₂ of 35 at 0.5 eV, 23 at 1 eV, 33 at 2 eV, 20 at 3 eV and 7.6 at 5 eV. Up to 8 eV, it has a peak of 33 at 1.9 eV. It is already over 1 at 0.3 eV, the lowest energy that is looked at, so no onset is given. A clear window, in which it stays under 1 just above the plasmon, is looked for only where the plasmon lies under 5 eV.", "At 633 nm (1.96 eV) the mean ε is 6.0 + 33i, which carries no surface plasmon at this wavelength, so that the quality −ε₁/ε₂ counts as 0, and a flat surface reflects 59%, as a mean over polarisations.", "It reflects 52% at 450 nm, 60% at 550 nm and 58% at 650 nm, with a dip to 51% at 470 nm. In daylight that is a lightness L* of 81, with a* = −1 (red is positive and green negative) and b* = 6 (yellow is positive and blue negative), for a chroma of 6.", "An opaque piece absorbs 43% of sunlight (AM1.5G), and a free film 10 nm thick would pass 16% of daylight.", "A sphere of it in water, far smaller than the wavelength, has a cross-section for absorption, in μm² for each μm³, of 11 from 400 to 700 nm and 4.9 from 700 to 1350 nm, as means over photon energy. Between 0.5 and 5 eV its most prominent peak is at 1.36 eV, where it is 6.1 and ε is 6.4 + 19i. By 5 eV it has risen further, to 64. The sphere's plasmon needs ε₁ near −3.5 and a small ε₂.", "From 800 to 2500 nm the transitions between bands give a mean ε₂ of 23. Within that range their ε₂ is 35 at 0.5 eV, 26 at 0.75 eV, 23 at 1 eV, 21 at 1.25 eV and 18 at 1.5 eV.", "These values are from the mean of the spectra on several k-meshes, whose plasma energies are 4.6, 4.7 and 4.7 eV."]}], "notes_on_the_results": {"notes": ["The mean ε₁ first rises through zero at 1.04 eV, but with an ε₂ of 24 that is too damped to count as a plasmon. The lowest zero that is sharp, or has little loss, is the plasmon at 9.38 eV.", "Up to 8 eV, the mean ε₂ of the transitions between bands has a local peak of 33 at 2.0 eV. It is already over 1 at 0.3 eV, the lowest energy that is looked at, so no onset is given. A clear window, in which it stays under 1 just above the plasmon, is looked for only where the plasmon lies under 5 eV.", "Between 0.5 and 5 eV, a small sphere of it in water absorbs with its most prominent peak at 1.36 eV, where its cross-section for each volume is 6.6 μm² per μm³ and ε is 5.1 + 18i. By 5 eV that cross-section has risen further, to 62. The sphere's plasmon needs ε₁ near −3.5 and a small ε₂."]}, "run_times": {"this_property": ["Our DFT code, r²SCAN single point with independent-particle optics (4 atoms, 16×16×16 k-mesh, 67 bands, k·p interpolation between the k-points, spin-polarised): 88 s on 4 vCPUs (AMD EPYC)."]}}